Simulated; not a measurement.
{"formula": "EuV(PO4)2", "space_group": "C2/m", "property": "relaxed structure and formation energy", "method": {"name": "r²SCAN+U (U = 1 eV on V)", "program": "dft", "known_error": "On oxides and halides with a U in our tests, it missed measured formation enthalpies by 0.03 eV per atom and volumes by 1% on average. Its competing phases and elements may have used any of our builds. Put on one zero, their energies agreed within 0.13 meV per atom in nine of ten, but about one magnetic run in fifty ended in another state."}, "notes": ["A learned potential took the relaxation's first steps, and DFT finished it. No distortion of lower symmetry was looked for, except any that an order of spins or orbitals brings, so the crystal may be unstable against one.", "The hull is built from a list of measured and predicted phases of these elements, in the same method. Most of those were relaxed by a learned potential and then loosely by DFT, which in a few left the potential's cell as it was.", "The energies of the metals with a U, and of O₂, F₂ and Cl₂, each have a shift that is fitted to measured formation enthalpies.", "The states at the Fermi level are averaged over about 0.1 eV.", "A label such as O1 counts that element's sites, in the structure's order.", "r²SCAN can make the volume of a compound of divalent Eu 5% too small. It also binds trivalent Eu too weakly, by about 0.6 eV for each Eu atom beyond its usual error, in our test against measurement.", "r²SCAN+U can choose the wrong magnetic order, or give one to a crystal that really has none."], "caution": "Some of these results are doubtful; see the notes after them.", "structure": {"cell": {"a": 7.902, "b": 5.222, "c": 7.153, "beta": 93.96}, "sites": [["Eu", "2a", 0, 0, 0], ["V", "2c", 0, 0, 0.5], ["P", "4i", 0.3675, 0, 0.7235], ["O", "4i", 0.2348, 0, 0.5573], ["O", "4i", 0.2981, 0, 0.9164], ["O", "8j", 0.0229, 0.2556, 0.2918]], "relaxed_in": "r²SCAN+U (U = 1 eV on V)", "before_relaxation": {"source": "a calculated one from the Alexandria database", "space_group": "C2/m", "cell": {"a": 8.114, "b": 5.27, "c": 7.258, "beta": 92.85}, "sites": [["Eu", "2a", 0, 0, 0], ["V", "2c", 0, 0, 0.5], ["P", "4i", 0.362, 0, 0.7226], ["O", "4i", 0.2312, 0, 0.5615], ["O", "4i", 0.293, 0, 0.9148], ["O", "8j", 0.0294, 0.2563, 0.2949]]}}, "values": {"formation_energy_eV_per_atom": -2.826, "energy_above_hull_meV_per_atom": 9, "band_gap_eV": 0.0, "states_at_fermi_level_per_eV_per_atom": 0.7, "unenhanced_sommerfeld_coefficient_mJ_per_K2_per_mol_of_atoms": 1.64, "density_g_per_cm3": 4.43, "volume_Å3_per_atom": 12.27, "magnetic_order": "ferromagnetic", "kind_of_order_is_decided_in_this_method": false, "net_moment_μB_per_formula_unit": 8.0, "dimensions_of_bonding": 3, "is_polar": false, "nearest_neighbours_Å": {"P–O": 1.52, "V–O": 1.87, "Eu–O": 2.47}, "neighbours": {"Eu": "10 O (6 at 2.47 and 4 at 3.10 Å)", "V": "6 O (2 at 1.87 and 4 at 2.02 Å) [VO₆ octahedron, angles 83 to 97°]", "P": "4 O (1 at 1.52, 1 at 1.53 and 2 at 1.55 Å)", "O1": "1 P at 1.53 Å and 1 V at 1.87 Å (P–O–V 142°)", "O2": "1 P at 1.52 Å and 3 Eu (1 at 2.47 and 2 at 3.10 Å)", "O3": "1 P at 1.55 Å, 1 V at 2.02 Å (P–O–V 133°) and 1 Eu at 2.47 Å"}, "shortest_distances_of_other_pairs_Å": {"Eu–P": 3.4, "Eu–V": 3.58}, "lowest_mixture_of_other_formulas": [{"formula": "EuPO4", "space_group": "P2_1/c", "share_of_atoms": 0.5, "formation_energy_eV_per_atom": -3.071, "structure_is_from": "the Materials Project"}, {"formula": "VPO4", "space_group": "Cmcm", "share_of_atoms": 0.5, "formation_energy_eV_per_atom": -2.574, "structure_is_from": "the Materials Project"}], "energy_above_that_mixture_meV_per_atom": -4}, "notes_on_the_results": {"notes": ["Through its 10 O, Eu shares edges with 6 Eu, 2 V and 4 P, and corners with 2 P. Through its 6 O, V shares edges with 2 Eu, and corners with 6 P. Through its 4 O, P shares edges with 2 Eu, and corners with 1 Eu and 3 V.", "The formation energy is relative to distorted bcc Eu (antiferromagnetic in r²SCAN), V's fitted energy, black P (measured enthalpies usually start from red P or else from white P, which lies higher) and O₂'s fitted energy.", "The crystal lies 9 meV per atom above another structure of this formula, one built by analogy with a form of SrTiP₂O₈, in space group C2/c. That structure has a formation energy of −2.835 eV per atom and 12.2 Å³ per atom, and is listed with 24 atoms in its primitive cell. On its own mesh of k-points, that structure's gap is zero in r²SCAN+U (a full calculation may find another magnetic order, and a gap that differs by about 1 eV).", "The relaxed crystal is itself among the listed phases, one from Alexandria.", "Its Eu has a moment of about 6 μB, which marks it as trivalent, or nearly so. The real trivalent ion has no moment in its ground state, since its orbital moment, which is left out here, cancels its spin. r²SCAN+U also puts its one empty majority-spin 4f level at or just above the Fermi level, which closes any real gap or makes it far too narrow.", "The magnetic order is undecided, since the lowest states are too close to rank with confidence.", "Occupations of the d shells' natural orbitals, out of 1 for each spin, with U = 1 eV on V: V, majority 0.99, 0.67, 0.28, 0.23, 0.19 and minority 0.25, 0.21, 0.13, 0.10, 0.06.", "The electrons with a U may settle in several states, and this is the lowest that a search found in this cell.", "Any gap is under 0.05 eV. Its Fermi level lies about 0.1 eV below a gap of about 0.9 eV, with 1 hole between them for every 12 atoms. r²SCAN puts europium's filled 4f states too high, which often closes a gap, and then makes its magnetic order unreliable. In that functional the crystal's electrons nearly fill whole bands, so the real one may well be a semiconductor."]}, "run_times": {"relaxation_and_ground_state": ["The learned potential PET-OMat, first guess at the structure, which DFT may not use (12 atoms): 8 s on 4 vCPUs (AMD EPYC).", "r²SCAN+U single point, 6 runs (12 atoms, spin-polarised): from 8 s (64 k-points) to 19 s (128 k-points, light settings) on 4 vCPUs, summing to 81 s.", "r²SCAN+U single point, 11 runs (spin-polarised): from 8 s (24 atoms, 64 k-points, light settings) to 87 s (24 atoms, 384 k-points) on 16 vCPUs (Intel Xeon), summing to 5.7 min.", "r²SCAN+U search for the lowest filling of the orbitals, 2 runs (12 atoms, 18 k-points, spin-polarised, light settings): 15 s to 2.5 min each on 4 vCPUs (Intel Xeon).", "r²SCAN+U relaxation, 2 runs (spin-polarised): 20 s (12 atoms, 288 k-points, 7 steps) and 80 s (24 atoms, 144 k-points, 6 steps) on 16 vCPUs.", "r²SCAN+U single point with band energies, 2 runs (12 atoms, 768 k-points, spin-polarised): 31 s (bands at 41 k-points) and 41 s (bands at 432 k-points) on 16 vCPUs (Intel Xeon).", "Together these used 2.6 vCPU-hours."]}}